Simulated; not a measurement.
{"formula": "K3Dy2TmO6", "space_group": "C2/m", "property": "refractive index and optical absorption", "method": {"name": "r²SCAN by independent particles, moved to HSE06's gap, without excitons, local fields, phonons or spin–orbit coupling", "program": "our DFT code", "known_error": "We have no test with 4f electrons held in the core, and in our tests on 54 other crystals with direct gaps over 1.2 eV, it missed the refractive index measured below the gap by 3% on average."}, "notes": ["The 4f electrons of Dy and Tm are held in the core, so every transition from or to them is missing, and the real crystal can absorb light below these onsets.", "Coordinates of k are in the reciprocal axes of the conventional cell.", "The remaining notes are on the crystal's structure and ground state.", "Dy and Tm are calculated as trivalent, with their 4f electrons held in the core, so those moments and levels are left out. Their PAW files are pslibrary's, regenerated with an added f projector that was set by agreement with VASP.", "Tm's empty 4f level may really lie below the conduction band, and narrow the gap.", "The gap in r²SCAN is usually too narrow, unless a real 4f level lies inside it."], "structure": {"cell": {"a": 5.942, "b": 10.291, "c": 6.497, "beta": 107.75}, "sites": [["K", "2a", 0, 0, 0], ["K", "4g", 0, 0.3338, 0], ["Dy", "4h", 0, 0.1667, 0.5], ["Tm", "2d", 0, 0.5, 0.5], ["O", "4i", 0.2329, 0, 0.6852], ["O", "8j", 0.2262, 0.3356, 0.6853]], "relaxed_in": "r²SCAN", "starting_structure": "a calculated one from the Alexandria database"}, "values": {"refractive_index_at_long_wavelengths": 1.8, "electronic_permittivity": 3.25, "refractive_index_at_589_nm": 1.83, "refractive_index_at_589_nm_by_polarisation": {"perpendicular to the ab plane": 1.78, "along a": 1.86, "along b": 1.86}, "birefringence_at_long_wavelengths": 0.07, "birefringence_at_589_nm": 0.075, "abbe_number": 43, "onset_of_direct_absorption_at_1_per_μm_eV": 5.76, "onset_above_band_gap_eV": 0.18, "onset_of_direct_absorption_at_10_per_μm_eV": 5.89, "direct_absorption_at_589_nm_per_μm": 0, "efficiency_of_an_ideal_solar_cell_0.5_μm_thick_by_direct_absorption_percent": 0.0}, "ground_state": {"method": "r²SCAN", "program": "our DFT code", "energy_above_hull_meV_per_atom": 1, "magnetic_order_without_4f_moments": "none"}, "notes_on_the_results": {"notes": ["Every transition is moved up by 1.01 eV, which makes the least direct gap 5.67 eV, as in HSE06. The band gap in HSE06 is 5.58 eV, and without phonons nothing is absorbed between the two.", "The transition across r²SCAN's least direct gap, at the zone-boundary point k = (0.5, 0.5, −0.5), is weak: its Kane energy 2|p|²/m is 0.01 eV, as a mean over polarisations. That is summed over the 2 transitions within about 0.03 eV of the lowest. The first transition at that point whose mean Kane energy is 1 eV or more lies 0.14 eV higher.", "The polarisations' onsets lie close together: their spread, from where one reaches 1 per μm to where all do, is 0.01 eV.", "Up to 13 eV, the mean ε₂, smoothed by 0.1 eV, has peaks of 2.8 at 7.0 eV, 2.8 at 8.5 eV, 4.1 at 10.3 eV and 4.0 at 11.8 eV.", "The onsets share the error of HSE06's gap. In our tests on crystals other than halides to which it gave 4 to 6 eV, HSE06 missed 14 measured band gaps by 0.4 eV on average, nearly always too narrow, and 28 edges of absorption by as much, either way."]}, "run_times": {"this_property": ["Our DFT code, HSE06 single point with band energies (12 atoms, 30 k-points, bands at 6 k-points): 39 s on 16 vCPUs (AMD EPYC).", "Our DFT code, r²SCAN single point with independent-particle optics (12 atoms, 100 k-points, 103 bands, k·p interpolation between the k-points): 2.3 min on 4 vCPUs (Intel Xeon).", "Our DFT code, r²SCAN single point with independent-particle optics (12 atoms, 100 k-points, 1 k-point for the optics, 40 empty bands): 36 s on 4 vCPUs (Intel Xeon).", "Together these used 22 vCPU-minutes."]}}